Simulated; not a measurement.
{"material": "amorphous Al₃₇Si₃₄B₂₉ oxynitride with 24% N", "nominal_atomic_percent": {"Al": 14.85, "B": 11.64, "N": 14.37, "O": 45.49, "Si": 13.65}, "how_its_cells_were_made": "The learned potential PET-MAD-S 1.6 cooled 6 melts of about 100 atoms (starting temperature 3900 to 4300 K) at 110 to 120 K/ps, with its pressure corrected to DFT's, to 45% of their starting temperature, and then to 300 K in a few ps. VASP, in r²SCAN+rVV10 without spin, then relaxed each glass's atoms and volume at 0 K. Springs kept the hot anions from pairing. So fast a quench leaves more disorder than a real glass has, and the composition may really crystallise or unmix.", "cell": "Number 4 of 6. One cell's values scatter about the glass's.", "atoms_in_the_cell": {"Al": 14, "B": 12, "N": 14, "O": 44, "Si": 13}, "structure": {"method": "A learned potential's quench, last relaxed in r²SCAN+rVV10 by our DFT code.", "cubic_cell_side_angstrom": 10.627, "positions_angstrom": {"Al": [[10.22, 10.17, 10.43], [0.8, 2.72, 0.16], [3.73, 0.86, 6.97], [2.83, 6.72, 2.97], [4.63, 1.7, 3.12], [2.05, 6.31, 7.48], [7.4, 6.24, 9.14], [0.89, 5.82, 5.01], [4.96, 8.94, 3.28], [5.74, 10.62, 0.83], [9.5, 3.68, 4.64], [7.21, 0.71, 9.11], [9.48, 0.75, 6.51], [5.87, 3.11, 0.41]], "B": [[4.79, 9.7, 8.98], [3.4, 9.15, 7.01], [3.75, 5.61, 5.25], [3.52, 7.59, 8.77], [10.11, 9.05, 2.46], [2.73, 3.03, 8.65], [5.71, 2.6, 5.6], [1.19, 10.0, 6.58], [0.91, 4.53, 2.81], [5.67, 6.23, 6.96], [2.23, 2.72, 2.17], [8.6, 1.26, 3.98]], "N": [[2.61, 1.74, 8.08], [7.16, 2.59, 9.52], [10.55, 9.98, 5.93], [3.02, 7.87, 7.48], [8.91, 3.81, 8.07], [4.11, 8.53, 9.67], [8.61, 6.43, 7.65], [3.34, 8.33, 3.8], [1.22, 5.81, 3.24], [2.58, 10.02, 5.98], [5.8, 5.77, 8.32], [4.42, 9.93, 7.6], [0.01, 10.04, 1.56], [5.68, 10.58, 9.66]], "O": [[0.15, 8.62, 3.58], [0.59, 5.54, 8.01], [3.23, 6.2, 9.05], [8.43, 10.56, 4.05], [9.75, 3.13, 0.12], [4.65, 1.89, 5.94], [5.9, 2.66, 4.14], [3.71, 3.87, 8.15], [1.9, 3.4, 9.66], [4.77, 5.59, 6.15], [4.92, 9.17, 1.5], [7.89, 1.2, 7.45], [4.8, 4.31, 10.45], [8.77, 7.97, 5.29], [0.1, 3.62, 3.45], [7.15, 10.52, 1.79], [1.57, 3.85, 1.68], [1.25, 10.1, 7.95], [7.97, 4.35, 4.17], [3.16, 7.16, 1.29], [8.16, 9.04, 7.59], [2.6, 9.83, 0.91], [4.38, 0.05, 3.81], [8.0, 5.09, 10.29], [1.85, 0.09, 3.44], [6.62, 3.18, 6.44], [5.16, 1.63, 1.38], [6.62, 3.8, 1.82], [7.48, 7.84, 9.83], [3.89, 5.65, 3.93], [10.13, 8.63, 9.59], [10.58, 1.67, 7.46], [6.58, 8.72, 3.7], [9.18, 1.9, 5.1], [8.83, 8.59, 2.3], [1.69, 1.63, 1.44], [8.52, 10.39, 9.79], [10.16, 4.83, 5.81], [8.17, 2.06, 2.98], [6.42, 7.28, 6.43], [3.18, 2.64, 3.07], [0.64, 7.37, 5.78], [2.44, 5.5, 5.89], [0.56, 0.98, 9.93]], "Si": [[9.75, 5.22, 7.43], [8.59, 3.7, 9.82], [7.56, 2.84, 7.74], [8.58, 8.78, 9.17], [7.7, 9.54, 2.92], [2.91, 9.85, 4.29], [1.55, 10.62, 1.85], [3.62, 8.55, 0.67], [1.11, 1.05, 8.37], [10.3, 8.5, 5.14], [4.46, 5.01, 9.05], [7.19, 3.37, 3.2], [7.98, 7.65, 6.67]]}}, "density": {"method": "The volume that VASP's r²SCAN+rVV10 gave after the learned potential's quench.", "known_error": "It was 4% from the measured density (root mean square) in 45 oxide glasses and dense films.", "g_per_cm3": 2.45}, "thermal_conductivity": {"method": "Calculated by the harmonic theory of Allen and Feldman, in r²SCAN+rVV10 without spin, by our plane-wave PAW DFT code. That relaxed the cell's atoms again at its volume, to 0.003 eV/Å, and found its force constants by perturbation theory, at 500 eV and Γ. They were interpolated to 4×4×4 wavevectors, with the long-ranged forces of the Born charges. A mode's diffusivity sums its couplings to the others by the heat flux, and we gave that sum's delta function a Gaussian's standard deviation of 1.8 meV, which is four spacings of the lower half of the modes. The modes have Bose–Einstein statistics, and the structure is frozen at every temperature. Anharmonicity, the long free paths of sound waves, any electrons' heat and a film's interfaces are left out.", "known_error": "It usually reads low, and it failed its check on films. For about 55 bulk oxide glasses at room temperature, it gave a median 0.8 of the measured value, and 0.65 to 1.1 for eight in ten. About a quarter of those were measured as diffusivities, which we multiplied by our own heat capacities. For 19 oxide and nitride films the median was 0.8 too, but that range was 0.5 to 1.6, and it predicted the changes between one laboratory's films no better than assuming none. In–Zn and In–Ga–Zn oxides read 0.45 to 0.75, and no oxide of Hf or Zr could be checked. Other temperatures are nearly unchecked, and the cold values can be much lower still, as Si₃N₄'s was at 100 K.", "at_300_k_w_per_m_k": 0.871, "along_x_y_and_z_at_300_k_w_per_m_k": [0.918, 0.832, 0.863], "by_temperature_w_per_m_k": {"100 K": 0.388, "150 K": 0.566, "200 K": 0.698, "250 K": 0.797, "300 K": 0.871, "400 K": 0.973, "500 K": 1.04, "600 K": 1.08}}, "dielectric_response": {"method": "Perturbation theory in r²SCAN+rVV10 by our DFT code, on a shifted 2×2×2 mesh, with the ions' part from the harmonic modes at Γ. One soft mode can dominate that part in a cell.", "known_error": "These weren't themselves checked against measurements. In 356 oxide cells both constants were a median 2% above those of a method in VASP, whose static constant erred by about 25% against measured oxides. That one was 1.6 to 1.8 times too high for five of nine films with much La or Zr, and only 0.4 to 0.6 of the four highest measured constants, those of Nb₂O₅, SrTa₂O₆, LaLuO₃ and a bismuth borate.", "electronic_dielectric_constant": 2.64, "static_dielectric_constant": 5.62, "mean_born_charges_e": {"Al": 2.68, "B": 2.06, "N": -1.98, "O": -1.7, "Si": 3.08}}, "run_times": ["r²SCAN+rVV10 relaxation, perturbation theory with a field and Allen–Feldman sums in our DFT code (97 atoms): 361 s on 16 vCPUs (AMD EPYC)."]}